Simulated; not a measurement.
{"formula": "Bi2Te3", "space_group": "R-3m", "property": "a structure, formation energy and energy above competing phases from up to four learned potentials", "method": {"name": "a look by learned potentials, starting from the crystal as relaxed in r²SCAN+rVV10", "program": "UPET 0.3.1; MACE 0.3.16; ASE 3.30", "run_in": "the learned potential PET-MAD", "as_run": ["Learned potentials relaxed the crystal again, with its symmetry kept, so the structure and all values here come from their relaxations and not from DFT's. They give no moments and no gap. This is PET-MAD's structure."], "in_general": "Up to four learned potentials, and not DFT, relax the crystal, its elements and its likeliest competing phases: PET-MAD 1.6 and PET-OMATPES, which learned r²SCAN, and PET-OMat and MACE-MPA-0, which learned PBE. The first that suits it gives the values. None has dispersion or tells magnetic orders apart. For nine in ten dense, nonmagnetic crystals, volume was within 1% of r²SCAN's, and energy above competing phases within 25 meV per atom. ASE relaxes each structure, and our own scripts compare their energies. A gas is taken as a solid, with a fixed correction to r²SCAN's gas in the potentials that learned that functional.", "caveats": ["This crystal's bonds form no network in three dimensions. If its parts are held together only weakly, the volume can be far off, since the energy then changes little with the gaps between them and no potential has dispersion."]}, "notes": ["potential | learned from | space group | volume (Å³ per atom) | formation energy (eV per atom) | height above the lowest mixture (meV per atom)", "This crystal's bonds form no network in three dimensions. If its parts are held together only weakly, the volume can be far off, since the energy then changes little with the gaps between them and no potential has dispersion.", "Fixed settings of the potentials' relaxations of a crystal and its competing phases, unless a run says otherwise: BFGS moves the atoms and the cell together, in steps of up to 0.15 Å, until the forces are under 0.003 eV/Å or ten energies in a row lie within 0.04 meV per atom. It stops after 300 steps, or fewer in a cell of over 20 atoms, and has then settled only if its energy moved by under 2 meV per atom in the last fifth of those steps."], "values": {"volume_in_a_learned_potential_at_its_own_relaxed_structure_in_Å³_per_atom": 36.23, "formation_energy_in_a_learned_potential_at_its_own_relaxed_structures_in_eV_per_atom": -0.29, "energy_above_competing_phases_in_a_learned_potential_at_its_own_relaxed_structures_in_meV_per_atom": -65}, "structure": {"cell": {"a": 4.393, "c": 31.47}, "sites": [["Bi", "6c", 0, 0, 0.3982], ["Te", "3a", 0, 0, 0], ["Te", "6c", 0, 0, 0.2141]], "relaxed_in": "r²SCAN+rVV10", "starting_structure": "a measured one from the Crystallography Open Database"}, "notes_on_the_results": {"notes": ["Learned potentials relaxed the crystal again, with its symmetry kept, so the structure and all values here come from their relaxations and not from DFT's. They give no moments and no gap. This is PET-MAD's structure.", "Relaxed Bi₂Te₃: space group R-3m, 5 atoms in the primitive cell, 36.23 Å³ per atom, 7.34 g/cm³", "{\"group\": \"R-3m\", \"cell\": {\"a\": 4.411, \"c\": 32.251}, \"sites\": [[\"Bi\", \"6c\", 0, 0, 0.3974], [\"Te\", \"3a\", 0, 0, 0], [\"Te\", \"6c\", 0, 0, 0.2163]]}", "Neighbours: Bi has 6 Te (3 at 3.07 and 3 at 3.28 Å) [BiTe₆ octahedron, angles 85 to 92°]. Te1 has 6 Bi at 3.28 Å. Te2 has 3 Bi at 3.07 Å.", "The strongest bonds, judged by their lengths, form layers, and the shortest contact between those is Te–Te at 4.09 Å.", "PET-MAD | r²SCAN | R-3m | 36.23 | −0.290 | −65", "PET-OMATPES | r²SCAN | R-3m | 36.44 | −0.292 | −69", "PET-OMat | PBE | R-3m | 37.15 | −0.229 | −57", "MACE-MPA-0 | PBE | R-3m | 36.20 | −0.276 | −48", "Each potential's energies are on its own scale. It relaxed the elements too, and the listed phases that were likeliest to compete: 4 compounds of other formulas. In PET-MAD the energy above these competing phases is −65 meV per atom, which is the height above the mixture.", "In PET-MAD, PET-OMATPES and PET-OMat, the lowest mixture is 51% BiTe₂ (structure by analogy, space group C2/m) and 49% Bi₈Te₉ (from the Materials Project, space group R-3m), by atoms. In MACE-MPA-0, it is 93% Bi₃Te₄ (structure by analogy, space group R-3m) and 7% elemental Te (space group Pm-3m, relaxed from P3_121), by atoms.", "Relaxing the crystal took 13 steps in PET-MAD, 16 steps in PET-OMATPES (from PET-MAD's result), 17 steps in PET-OMat and 16 steps in MACE-MPA-0."]}, "run_times": {"this_calculation": ["The learned potentials MACE-MPA-0, PET-MAD, PET-OMat and PET-OMATPES, relaxation in each, 9 runs: from 16 s (5 atoms) to 29 s (17 atoms) on 4 vCPUs, summing to 3.4 min."]}}